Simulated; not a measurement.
{"formula": "C16H8N4O4", "space_group": "P-1", "property": "electric field gradients and quadrupole couplings", "method": {"name": "r²SCAN+rVV10", "program": "dft", "known_error": "In our tests on 74 crystals, 83 quadrupole couplings of various elements lay typically 10% from the measured ones, and within 25% four times in five, though small ones can be far off."}, "notes": ["The gradients are for atoms at rest. Vzz is the tensor's principal value of largest size. A coupling is the size of eQVzz/h, for the isotope's tabulated quadrupole moment Q (Stone, IAEA, INDC(NDS)-0833, 2021). A site's number counts its element's sites in the structure's order.", "Our tests had no ²H, and no ¹⁴N in a molecule. Where water or a CH₃, NH₃ or NH₄ group turns, a measured coupling is an average, and can be far smaller.", "The remaining notes are on the crystal's structure and ground state.", "In a crystal of molecules, the gap in r²SCAN+rVV10 was typically 35 to 45% narrower than by G₀W₀ in our tests."], "caution": "Some of these results are doubtful; see the notes after them.", "structure": {"cell": {"a": 7.084, "b": 9.534, "c": 10.722, "alpha": 63.5, "beta": 70.54, "gamma": 77.58}, "sites": [["C", "2i", 0.1593, 0.0242, 0.2474], ["C", "2i", 0.1655, 0.1186, 0.1017], ["C", "2i", 0.1769, 0.0925, 0.3319], ["C", "2i", 0.1979, 0.2544, 0.2699], ["C", "2i", 0.2057, 0.3377, 0.1222], ["C", "2i", 0.2185, 0.3354, 0.3502], ["C", "2i", 0.2334, 0.3296, 0.561], ["C", "2i", 0.2414, 0.2262, 0.7144], ["C", "2i", 0.2404, 0.5026, 0.0526], ["C", "2i", 0.2482, 0.4974, 0.2815], ["C", "2i", 0.253, 0.4933, 0.4944], ["C", "2i", 0.2627, 0.5784, 0.5819], ["C", "2i", 0.2648, 0.5822, 0.1283], ["C", "2i", 0.2966, 0.7316, 0.8361], ["C", "2i", 0.309, 0.7397, 0.0523], ["C", "2i", 0.3251, 0.8148, 0.9056], ["H", "2i", 0.1405, 0.8998, 0.2918], ["H", "2i", 0.1483, 0.0695, 0.0326], ["H", "2i", 0.177, 0.0237, 0.444], ["H", "2i", 0.237, 0.5262, 0.8479], ["H", "2i", 0.3053, 0.78, 0.7216], ["H", "2i", 0.333, 0.7994, 0.1105], ["H", "2i", 0.3608, 0.936, 0.845], ["H", "2i", 0.5317, 0.2338, 0.64], ["O", "2i", 0.0931, 0.1685, 0.8082], ["O", "2i", 0.2066, 0.5016, 0.7163], ["O", "2i", 0.3237, 0.714, 0.5165], ["O", "2i", 0.4226, 0.1888, 0.7348], ["N", "2i", 0.1901, 0.2712, 0.0396], ["N", "2i", 0.2137, 0.2527, 0.4903], ["N", "2i", 0.2573, 0.5809, 0.9092], ["N", "2i", 0.2628, 0.5746, 0.3556]], "relaxed_in": "r²SCAN+rVV10", "starting_structure": "a measured one from the Crystallography Open Database"}, "values": {"sites": {"C1": {"Vzz_1e21_V_per_m2": 3.68, "asymmetry": 0.1}, "C2": {"Vzz_1e21_V_per_m2": 3.83, "asymmetry": 0.6}, "C3": {"Vzz_1e21_V_per_m2": 3.93, "asymmetry": 0.2}, "C4": {"Vzz_1e21_V_per_m2": 2.61, "asymmetry": 0.32}, "C5": {"Vzz_1e21_V_per_m2": 2.09, "asymmetry": 0.45}, "C6": {"Vzz_1e21_V_per_m2": 2.65, "asymmetry": 0.53}, "C7": {"Vzz_1e21_V_per_m2": 2.99, "asymmetry": 0.32}, "C8": {"Vzz_1e21_V_per_m2": 3.45, "asymmetry": 0.76}, "C9": {"Vzz_1e21_V_per_m2": -2.83, "asymmetry": 0.6}, "C10": {"Vzz_1e21_V_per_m2": 2.23, "asymmetry": 0.58}, "C11": {"Vzz_1e21_V_per_m2": 2.53, "asymmetry": 0.48}, "C12": {"Vzz_1e21_V_per_m2": 3.44, "asymmetry": 0.12}, "C13": {"Vzz_1e21_V_per_m2": 2.53, "asymmetry": 0.2}, "C14": {"Vzz_1e21_V_per_m2": -3.45, "asymmetry": 0.95}, "C15": {"Vzz_1e21_V_per_m2": 4.57, "asymmetry": 0.17}, "C16": {"Vzz_1e21_V_per_m2": 3.14, "asymmetry": 0.31}, "H1": {"Vzz_1e21_V_per_m2": 2.79, "asymmetry": 0.05, "isotope": "2H", "quadrupole_coupling_size_MHz": 0.193, "highest_NQR_line_MHz": 0.147}, "H2": {"Vzz_1e21_V_per_m2": 2.7, "asymmetry": 0.04, "isotope": "2H", "quadrupole_coupling_size_MHz": 0.187, "highest_NQR_line_MHz": 0.142}, "H3": {"Vzz_1e21_V_per_m2": 2.83, "asymmetry": 0.02, "isotope": "2H", "quadrupole_coupling_size_MHz": 0.196, "highest_NQR_line_MHz": 0.148}, "H4": {"Vzz_1e21_V_per_m2": 1.91, "asymmetry": 0.1, "isotope": "2H", "quadrupole_coupling_size_MHz": 0.132, "highest_NQR_line_MHz": 0.102}, "H5": {"Vzz_1e21_V_per_m2": 2.64, "asymmetry": 0.07, "isotope": "2H", "quadrupole_coupling_size_MHz": 0.183, "highest_NQR_line_MHz": 0.14}, "H6": {"Vzz_1e21_V_per_m2": 2.81, "asymmetry": 0.03, "isotope": "2H", "quadrupole_coupling_size_MHz": 0.194, "highest_NQR_line_MHz": 0.147}, "H7": {"Vzz_1e21_V_per_m2": 2.78, "asymmetry": 0.07, "isotope": "2H", "quadrupole_coupling_size_MHz": 0.192, "highest_NQR_line_MHz": 0.148}, "H8": {"Vzz_1e21_V_per_m2": 2.04, "asymmetry": 0.18, "isotope": "2H", "quadrupole_coupling_size_MHz": 0.141, "highest_NQR_line_MHz": 0.112}, "O1": {"Vzz_1e21_V_per_m2": -14.2, "asymmetry": 0.09, "isotope": "17O", "quadrupole_coupling_size_MHz": 8.77, "highest_NQR_line_MHz": 2.63}, "O2": {"Vzz_1e21_V_per_m2": -12.7, "asymmetry": 0.47, "isotope": "17O", "quadrupole_coupling_size_MHz": 7.89, "highest_NQR_line_MHz": 2.28}, "O3": {"Vzz_1e21_V_per_m2": -12.2, "asymmetry": 0.58, "isotope": "17O", "quadrupole_coupling_size_MHz": 7.54, "highest_NQR_line_MHz": 2.14}, "O4": {"Vzz_1e21_V_per_m2": 12.2, "asymmetry": 0.25, "isotope": "17O", "quadrupole_coupling_size_MHz": 7.58, "highest_NQR_line_MHz": 2.25}, "N1": {"Vzz_1e21_V_per_m2": -9.98, "asymmetry": 0.27, "Vzz_axis": "at 56° to its shortest bond (to C)", "isotope": "14N", "quadrupole_coupling_size_MHz": 4.93, "highest_NQR_line_MHz": 4.04}, "N2": {"Vzz_1e21_V_per_m2": -10.3, "asymmetry": 0.34, "Vzz_axis": "at 58° to its shortest bond (to C)", "isotope": "14N", "quadrupole_coupling_size_MHz": 5.08, "highest_NQR_line_MHz": 4.24}, "N3": {"Vzz_1e21_V_per_m2": 2.68, "asymmetry": 0.55, "Vzz_axis": "at 83° to the line to its nearest atom, an H", "isotope": "14N", "quadrupole_coupling_size_MHz": 1.32, "highest_NQR_line_MHz": 1.17}, "N4": {"Vzz_1e21_V_per_m2": -10.6, "asymmetry": 0.44, "Vzz_axis": "at 58° to its shortest bond (to C)", "isotope": "14N", "quadrupole_coupling_size_MHz": 5.24, "highest_NQR_line_MHz": 4.51}}}, "ground_state": {"method": "r²SCAN+rVV10", "program": "dft", "energy_above_hull_meV_per_atom": 221, "magnetic_order": "none"}, "notes_on_the_results": {"notes": ["By Löwdin's projections, N1's p orbital along the axis of Vzz holds 1.62 electrons, and the two across it 1.14 each on average; N2's p orbital along the axis of Vzz holds 1.62 electrons, and the two across it 1.12 each on average; N4's p orbital along the axis of Vzz holds 1.61 electrons, and the two across it 1.11 each on average. These counts move charge from anions to cations, so they compare only between sites with like neighbours, and to about 0.03 electron. In our tests such counts followed large changes of a gradient, but not always those of about 10%.", "Where the asymmetry is near 1, Vzz's sign and axis say little."]}, "run_times": {"this_property": ["r²SCAN+rVV10 single point with electric field gradients (64 atoms, 80 k-points): 45 s on 16 vCPUs (Intel Xeon).", "r²SCAN+rVV10 single point (64 atoms, 80 k-points): 83 s on 16 vCPUs (Intel Xeon).", "Together these used 34 vCPU-minutes."]}}